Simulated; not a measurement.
{"formula": "HfTiCu2Ge4", "space_group": "P4mm", "property": "relaxed structure and formation energy", "method": {"name": "r²SCAN", "program": "dft", "known_error": "On alloys and other crystals with few anions or none in our tests, it missed measured formation enthalpies by 0.05 eV per atom and volumes by 1.5% on average. Its competing phases and elements may have used any of our builds. Put on one zero, their energies agreed within 0.13 meV per atom in nine of ten, but about one magnetic run in fifty ended in another state."}, "notes": ["A learned potential took the relaxation's first steps, and DFT finished it. No distortion of lower symmetry was looked for, except any that an order of spins or orbitals brings, so the crystal may be unstable against one.", "The values with spin–orbit coupling rest on a further run, with no atom moved. All the others leave it out.", "The hull is built from a list of measured and predicted phases of these elements, in the same method. Most of those were relaxed by a learned potential and then loosely by DFT, which in a few left the potential's cell as it was.", "In our tests the cohesive energies of 22 transition metals missed by 0.4 eV per atom on average, and a compound carries its elements' errors in proportion.", "The states at the Fermi level are averaged over about 0.1 eV.", "A label such as Ge1 counts that element's sites, in the structure's order.", "The formation energy is relative to hcp Hf, ω-Ti (lower in r²SCAN than its usual form), fcc Cu and diamond Ge.", "Our list of phases has no other structure of this formula, so none was compared."], "values": {"formation_energy_eV_per_atom": -0.374, "energy_above_hull_meV_per_atom": 14, "cohesive_energy_eV_per_atom": 4.67, "band_gap_eV": 0.0, "states_at_fermi_level_per_eV_per_atom": 0.44, "unenhanced_sommerfeld_coefficient_mJ_per_K2_per_mol_of_atoms": 1.03, "density_g_per_cm3": 8.62, "volume_Å3_per_atom": 15.5, "magnetic_order": "none", "formation_energy_with_spin_orbit_eV_per_atom": -0.373, "band_gap_with_spin_orbit_eV": 0.0, "states_at_fermi_level_with_spin_orbit_per_eV_per_atom": 0.44, "dimensions_of_bonding": 3, "is_polar": true, "nearest_neighbours_Å": {"Cu–Ge": 2.46, "Ge–Ge": 2.63, "Ti–Ge": 2.72, "Hf–Ge": 2.76}, "neighbours": {"Hf": "8 Ge (4 at 2.76 and 4 at 2.87 Å) and 4 Cu at 3.06 Å [distorted cuboctahedron]", "Ti": "8 Ge (4 at 2.72 and 4 at 2.76 Å) and 4 Cu at 2.96 Å [distorted cuboctahedron]", "Cu": "4 Ge at 2.46 Å, 4 Cu at 2.63 Å, 2 Ti at 2.96 Å and 2 Hf at 3.06 Å [cuboctahedron]", "Ge1": "4 Cu at 2.46 Å and 4 Ti at 2.72 Å", "Ge2": "4 Cu at 2.46 Å and 4 Hf at 2.76 Å", "Ge3": "4 Ge at 2.63 Å, 2 Ti at 2.76 Å and 2 Hf at 2.87 Å"}, "shortest_distances_of_other_pairs_Å": {"Hf–Hf": 3.72, "Ti–Ti": 3.72}, "lowest_mixture_of_other_formulas": [{"formula": "HfCuGe2", "space_group": "P4/nmm", "share_of_atoms": 0.5, "formation_energy_eV_per_atom": -0.414, "structure_is_from": "the Materials Project"}, {"formula": "TiCuGe", "space_group": "I4/mmm", "share_of_atoms": 0.375, "formation_energy_eV_per_atom": -0.483, "structure_is_by_analogy": true}, {"formula": "Ge", "share_of_atoms": 0.125}], "energy_above_that_mixture_meV_per_atom": 14}, "structure": {"cell": {"a": 3.723, "c": 8.948}, "sites": [["Hf", "1a", 0, 0, 0], ["Ti", "1b", 0.5, 0.5, 0.4712], ["Cu", "2c", 0.5, 0, 0.7283], ["Ge", "1a", 0, 0, 0.5486], ["Ge", "1b", 0.5, 0.5, 0.9084], ["Ge", "2c", 0.5, 0, 0.2435]], "relaxed_in": "r²SCAN", "before_relaxation": {"source": "a calculated one from the Open Quantum Materials Database", "space_group": "P4mm", "cell": {"a": 3.761, "c": 8.956}, "sites": [["Hf", "1a", 0, 0, 0], ["Ti", "1b", 0.5, 0.5, 0.4706], ["Cu", "2c", 0.5, 0, 0.729], ["Ge", "1a", 0, 0, 0.5456], ["Ge", "1b", 0.5, 0.5, 0.9135], ["Ge", "2c", 0.5, 0, 0.243]]}}, "notes_on_the_results": {"notes": ["No lower state came from starting with parallel or opposed spins."]}, "run_times": {"relaxation_and_ground_state": ["The learned potential PET-MAD, first guess at the structure, which DFT may not use (8 atoms): 9 s on 4 vCPUs (Intel Xeon).", "r²SCAN single point, 9 runs: from 10 s (8 atoms, 256 k-points, light settings) to 40 s (16 atoms, 128 k-points, spin-polarised, light settings) on 4 vCPUs (AMD EPYC), summing to 3.6 min.", "r²SCAN single point (16 atoms, 128 k-points, spin-polarised, light settings): 19 s on 16 vCPUs (AMD EPYC).", "r²SCAN relaxation (8 atoms, 294 k-points, 5 steps): 22 s on 4 vCPUs (AMD EPYC).", "r²SCAN single point with band energies (8 atoms, 384 k-points, bands at 178 k-points): 32 s on 4 vCPUs (AMD EPYC).", "r²SCAN single point with density of states (8 atoms, 144 k-points, 1,152-point k-mesh for the density of states): 20 s on 4 vCPUs (AMD EPYC).", "r²SCAN+SOC single point with density of states (8 atoms, 144 k-points, 1,152-point k-mesh for the density of states): 26 s on 16 vCPUs (AMD EPYC).", "Together these used 32 vCPU-minutes."]}}